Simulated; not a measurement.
{"formula": "Ba2CeWO6", "space_group": "P-1", "property": "electric field gradients and quadrupole couplings", "method": {"name": "r²SCAN+U (U = 1 eV on Ce and 3 eV on W)", "program": "dft", "known_error": "In our tests on 74 crystals, none a known magnet or with a U, 83 quadrupole couplings lay typically 10% from the measured ones, but small ones can be far off, and in four salts with nearly degenerate d orbitals Fe's Mössbauer splittings were mostly 1.6 to 3 times too large."}, "notes": ["The gradients are for atoms at rest. Vzz is the tensor's principal value of largest size. A coupling is the size of eQVzz/h, for the isotope's tabulated quadrupole moment Q (Stone, IAEA, INDC(NDS)-0833, 2021). A site's number counts its element's sites in the structure's order.", "Spin–orbit coupling is left out, which can move the gradients at and beside Ce and W. In our tests it moved some heavy elements' by next to nothing, and Bi's in Bi₂Se₃ by over half.", "We haven't compared a gradient at W with measurement, so the known error doesn't cover it.", "The gradients are those of the magnetic state, whose order, uneven filling of the orbitals or slight distortion can give a site a gradient or an asymmetry that the structure's symmetry forbids. Where it makes a site's atoms differ, the largest is given. An NQR line leaves out the hyperfine field of that order, which would split it.", "The remaining notes are on the crystal's structure and ground state.", "The gap in r²SCAN+U may be too narrow, but a U on Mo or W can also open a gap in a crystal that is really a metal.", "The magnetic orders were compared without spin–orbit coupling, which is strong on W, and can change which is lowest.", "r²SCAN+U can choose the wrong magnetic order, or give one to a crystal that really has none."], "caution": "Some of these results are doubtful; see the notes after them.", "structure": {"cell": {"a": 6.018, "b": 6.069, "c": 6.091, "alpha": 59.88, "beta": 60, "gamma": 88.98}, "sites": [["Ba", "2i", 0.2452, 0.7405, 0.5077], ["Ce", "1a", 0, 0, 0], ["W", "1e", 0.5, 0.5, 0], ["O", "2i", 0.226, 0.3051, 1.0056], ["O", "2i", 0.2479, 0.3019, 0.4638], ["O", "2i", 0.3389, 0.7828, 0.9515]], "relaxed_in": "r²SCAN+U (U = 1 eV on Ce and 3 eV on W)", "starting_structure": "a calculated one from the Alexandria database"}, "values": {"sites": {"Ba": {"Vzz_1e21_V_per_m2": -3.67, "asymmetry": 0.7, "isotope": "137Ba", "quadrupole_coupling_size_MHz": 20.9, "highest_NQR_line_MHz": 11.3}, "Ce": {"Vzz_1e21_V_per_m2": null}, "W": {"Vzz_1e21_V_per_m2": 8.35, "asymmetry": 0.23}, "O1": {"Vzz_1e21_V_per_m2": -1.89, "asymmetry": 0.98, "isotope": "17O", "quadrupole_coupling_size_MHz": 1.17, "highest_NQR_line_MHz": 0.311}, "O2": {"Vzz_1e21_V_per_m2": -1.72, "asymmetry": 0.84, "Vzz_axis": "at 87° to its shortest bond (to W)", "isotope": "17O", "quadrupole_coupling_size_MHz": 1.07, "highest_NQR_line_MHz": 0.289}, "O3": {"Vzz_1e21_V_per_m2": -0.74, "asymmetry": 0.88, "Vzz_axis": "at 40° to its shortest bond (to W)", "isotope": "17O", "quadrupole_coupling_size_MHz": 0.461, "highest_NQR_line_MHz": 0.124}}}, "ground_state": {"method": "r²SCAN+U", "program": "dft", "energy_above_hull_meV_per_atom": 21, "magnetic_order": "antiferromagnetic"}, "notes_on_the_results": {"notes": ["In 10²¹ V/m², Vzz comes out as +5.67 (asymmetry 0.90) at Ce. That isn't given as a value, since the f shell may be partly filled, and this calculation can't be relied on for which of its orbitals are filled.", "By Löwdin's projections, O1's p orbital along the axis of Vzz holds 1.70 electrons, and the two across it 1.64 each on average; O2's p orbital along the axis of Vzz holds 1.70 electrons, and the two across it 1.64 each on average; O3's p orbital along the axis of Vzz holds 1.64 electrons, and the two across it 1.65 each on average. These counts move charge from anions to cations, so they compare only between sites with like neighbours, and to about 0.03 electron. In our tests an imbalance of under 0.2 electron followed the gradient poorly.", "Where the asymmetry is near 1, Vzz's sign and axis say little.", "The remaining notes are on the crystal's structure and ground state.", "One compound that might be among its lowest competing phases, Ce₁₆O₂₇ (from the Materials Project, space group P1, with 86 atoms in its primitive cell), went uncalculated, so the energy above the hull may be too low.", "The lowest calculated mixture of competing phases rests on the fitted energy of W, with which that metal's compounds are usually off by 0.1 eV for each of its atoms, and seldom by over 0.3. Alloys and other metal-rich compounds of W are left out in r²SCAN+U, and one of them might lower the mixture.", "The electrons with a U may settle in several states, and this is the lowest that a search found in this cell. An order of f orbitals can distort a crystal far more here than it really does."]}, "run_times": {"this_property": ["r²SCAN+U single point with electric field gradients (20 atoms, 108 k-points, spin-polarised): 71 s on 16 vCPUs (Intel Xeon).", "r²SCAN+U single point (20 atoms, 108 k-points, spin-polarised): 76 s on 16 vCPUs (Intel Xeon).", "Together these used 39 vCPU-minutes."]}}